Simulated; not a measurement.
{"formula": "Lu3B5O12", "space_group": "Pmna", "property": "point defect", "of": {"defect": "Ge on B's site", "site": ["B", "4h", 0, 0.4628, 0.1492]}, "method": {"name": "r²SCAN supercell at one k-point, searched from several starting structures in PBEsol, relaxed in VASP, given its energies by single points in our DFT code, corrected for its size, and set against HSE06's band edges", "program": "VASP 6.6.1 for the supercells' structures, with our DFT code for their energies, our DFT code for the band edges and the permittivity, and pydefect 0.10.1 for the correction", "known_error": "Twenty donors' levels were 0.15 eV from measured ones on average, but the seven deeper than 0.1 eV were 0.4 off and the worst 1.4; formation energies were 0.5 eV off for Schottky and Frenkel pairs, nearly all in halides, and a like calculation of neutral oxygen vacancies was 0.8 eV off. All those tests but the oxygen vacancies' had VASP's energies for the supercells, and not our DFT code's. The cells weren't relaxed again in our DFT code, which would usually change the energies only slightly."}, "notes": ["The remaining notes are on the crystal's structure and ground state.", "The measured crystal that matches it was made under high pressure, and may be only metastable at normal pressure.", "The gap in r²SCAN is typically 20 to 30% too narrow, by our tests."], "caution": "Some of these results are doubtful; see the notes after them.", "structure": {"cell": {"a": 12.728, "b": 4.573, "c": 12.424}, "sites": [["Lu", "4e", 0.1322, 0, 0], ["Lu", "8i", 0.1354, 0.0028, 0.3064], ["B", "4f", 0.3384, 0.5, 0], ["B", "4h", 0, 0.4575, 0.3736], ["B", "4h", 0, 0.4628, 0.1492], ["B", "8i", 0.2019, 0.4677, 0.8491], ["O", "4g", 0.25, 0.66, 0.25], ["O", "4h", 0, 0.2394, 0.6398], ["O", "4h", 0, 0.242, 0.0697], ["O", "4h", 0, 0.3043, 0.2613], ["O", "8i", 0.0949, 0.3396, 0.855], ["O", "8i", 0.0959, 0.335, 0.4257], ["O", "8i", 0.2041, 0.2215, 0.1517], ["O", "8i", 0.2331, 0.3087, 0.5644]], "relaxed_in": "r²SCAN", "starting_structure": "a measured one from the Crystallography Open Database"}, "values": {"host_band_gap_eV": 7.17, "stable_charges": [1, -1], "further_charges_may_be_stable": true, "transition_levels": [{"charges": "+1/-1", "above_valence_band_eV": 5.16, "below_conduction_band_eV": 2.01}], "formation_energy_with_fermi_level_at_valence_band_top_eV": {"+1": -2.46, "0": 3.35, "-1": 7.87}, "formation_energy_with_fermi_level_in_mid_gap_eV": 1.13, "growth_for_these_energies": {"favours_the_defect": "most", "chemical_potentials_from_elements_at_0_K_eV": {"Ge": 0.0, "B": -2.4}, "in_equilibrium_with": ["elemental Ge", "solid LuBO₃ (structure by analogy)", "solid GeO₂ from the Materials Project"]}}, "ground_state": {"method": "r²SCAN", "program": "our DFT code", "energy_above_hull_meV_per_atom": 0, "magnetic_order": "none"}, "notes_on_the_results": {"notes": ["Charges from +1 to −3 were calculated, in a supercell of 160 atoms whose images lie 9.1 Å apart. There, at one mean-value k-point, away from Γ, VASP relaxed 22 defect structures with PBEsol, and then, with r²SCAN, the best at each charge that the defect held. A relaxation stops, often at its first step in the second functional, once it is predicted to gain under 4 meV more in the first or 8 meV in the second, and that gain is counted. One that runs out of steps may have up to 50 meV left. The size correction (after Kumagai and Oba) uses a static permittivity of 9.6 to 10.1 by axis. Of three sites it is on the one that is lowest at a charge of +1, by 1.13 and 1.22 eV in PBEsol. Its other charges were started only there, and on another site its levels may differ. Of the four sites that B has, only three were calculated.", "Aligned by the mean electrostatic potential, HSE06's valence-band top lies 0.87 eV below r²SCAN's, and its conduction-band bottom 0.42 eV above r²SCAN's, whose gap is 5.88 eV with the supercell's settings. Unless it is said below, a deep level stays put while those edges move, so its depth changes by that edge's shift.", "The formation energies and levels are from single points in our DFT code with r²SCAN, at the same k-point, on the structures that VASP relaxed: the perfect cell's and the defect's at charges of +1, 0, −1, −2 and −3. The elements' energies are our DFT code's too, as the chemical potentials are. The structures, the spins, the orbitals that decide which states count and the relaxation that follows a capture are VASP's. So are r²SCAN's own gap and band edges above.", "The level (+1/−1) takes more than one electron at once (negative U), and there the charge 0 lies 0.64 eV higher.", "At a charge of +1, it has 4 O at 1.70 to 1.78 Å, where B had 4 O at 1.41 to 1.57 Å. At a charge of −1, it has 4 O at 1.87 to 1.98 Å, where B had 4 O at 1.41 to 1.57 Å, and lies 0.5 Å off the site, and one O atom has moved 1.2 Å off its site. At a charge of −3, it has 2 O at 1.84 to 2.17 Å, where B had 4 O at 1.41 to 1.57 Å (of which 2 O are now 2.33 to 2.94 Å away), and lies 1.2 Å off the site, and one O atom has moved 0.8 Å off its site.", "The following capture's numbers are only for information, and aren't settled, since the energy of one of its two charges isn't. At a charge of −3 the defect can capture a hole from the valence-band top, which frees 6.36 eV. The atoms then move, by 2.8 amu^½ Å in mass-weighted distance, and give 0.98 eV to phonons, so the emission peaks at 5.39 eV. Of that relaxation, 0.30 eV is the correction for the cell's size, mostly for the ions' polarisation beyond it. The motion and its forces are only those within the cell. By the forces that set off that motion, the phonons' mean energy is 68 meV, and so the Huang–Rhys factor is 14. That makes the band 0.61 eV wide at half its height in the cold, and 0.65 eV at 300 K. The two states' parabolas cross 7.4 eV up, which is the classical barrier to capture without light. Any error in HSE06's gap passes into these energies. This capture is at the level (−2/−3), 6.36 eV above the valence-band top and 0.81 eV below the conduction-band bottom. That isn't among the levels above, since the state at a charge of −2 misses being stable by 0.06 eV where it comes nearest. In that state, with one unpaired electron and 55% of the atoms' spin on one Ge and two Lu, it has 3 O at 1.82 to 2.05 Å, where B had 4 O at 1.41 to 1.57 Å (of which 1 O is now 2.75 Å away), and lies 1.0 Å off the site, and one O atom has moved 0.8 Å off its site.", "At a charge of −3, but for the move of the conduction-band bottom to HSE06's, electrons are bound hardly more deeply than in the perfect crystal, if at all, and may lie on the host. So that charge isn't counted. Whether a charge more negative than −1 is stable isn't known, since that turns on an energy that this method can't give.", "These numbers aren't settled, and are only for information. With the Fermi level at the valence-band top, the formation energy came out at 14.34 eV at a charge of −2 and 20.71 eV at −3. Counted from the valence-band top, the runs put the level (−1/−3) at 6.42 eV.", "O₂ is taken as no richer than at 1000 K and 1 bar, and all else is at 0 K. With the Fermi level less than 2.46 eV above the valence-band top its energy is below zero, so it would form until it had pushed the Fermi level back. The supercell's shape and volume were held, and the strain around this Ge reaches its images, so the formation energies may be too high or too low.", "Only the nearest neighbours are listed, so longer bonds may be left out. HSE06 often makes so wide a gap too narrow, by a few tenths of an eV or, in the widest, by over 2 eV, so levels may lie further from one edge or both than is given, and one just inside the true gap may be missed. The edges' error also passes into the formation energies of charged states, and of those with a shallow or localised carrier."]}, "run_times": {"this_property": ["Our DFT code, r²SCAN single point (80 atoms, 12 k-points): 9 s on 16 vCPUs (AMD EPYC).", "Our DFT code, HSE06 single point with band energies (80 atoms, 8 k-points, bands at 2 k-points): 5.3 min on 32 vCPUs (Intel Xeon).", "Our DFT code, r²SCAN single point with band energies (80 atoms, 32 k-points, bands at 4 k-points): 22 s on 16 vCPUs (AMD EPYC).", "Our DFT code, r²SCAN DFPT Γ-point phonons, permittivity and Born charges with their ground state (80 atoms, 12 k-points, further k-points of its own for the field's response): 4.2 min on 16 vCPUs (AMD EPYC).", "pydefect, finite-size charge corrections, 25 runs: 2 to 5 s each on 4 vCPUs, summing to 67 s.", "Our DFT code, r²SCAN single point, 6 runs (160 atoms, 1 k-point): from 2.7 min (charged cell) to 7.9 min (spin-polarised) on 4 vCPUs (Intel Xeon), summing to 26 min.", "Its runs, timed or not, include those on the perfect crystal, and any on an element, but not those behind its hull of competing phases."]}}